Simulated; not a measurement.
{"formula": "Gd3Ga5O12", "space_group": "Ia-3d", "property": "a calculation that gave no result", "of": {"calculation": "the vibrations' shifts with pressure"}, "method": {"name": "the vibrations' shifts with pressure, for the crystal as relaxed in r²SCAN", "program": "dft"}, "notes": ["The remaining notes are on the crystal's structure and ground state.", "The gap in r²SCAN is typically 20 to 30% too narrow, by our tests.", "r²SCAN can choose the wrong magnetic order, or give one to a crystal that really has none."], "caution": "The crystal's structure or ground state is in some doubt; see the notes after the results.", "structure": {"cell": {"a": 12.376}, "sites": [["Gd", "24c", 0.125, 0, 0.25], ["Ga", "16a", 0, 0, 0], ["Ga", "24d", 0.375, 0, 0.25], ["O", "96h", 0.0286, 0.0539, 0.6493]], "relaxed_in": "r²SCAN", "starting_structure": "a measured one from the Crystallography Open Database"}, "ground_state": {"method": "r²SCAN", "program": "dft", "energy_above_hull_meV_per_atom": 0, "magnetic_order": "antiferromagnetic", "kind_of_order_is_decided_in_this_method": false}, "notes_on_the_results": {"notes": ["It was stopped before it finished.", "The remaining notes are on the crystal's structure and ground state.", "The magnetic order is undecided, since the lowest states are too close to rank with confidence.", "The gap depends on the order: in r²SCAN and on the same k-points, another state, with a net moment of 7.0 μB per formula unit, has a gap that is 0.07 eV narrower."]}, "run_times": {"this_calculation": ["r²SCAN relaxation in a fixed cell, 5 runs (80 atoms, 4×4×4 k-mesh, spin-polarised): from 3.1 min (3 steps) to 6.5 min (4 steps) on 16 vCPUs (AMD EPYC), summing to 23 min.", "r²SCAN finite-difference Γ-point phonons with their ground state, unfinished (80 atoms, 16 k-points, spin-polarised): 5.0 h on 16 vCPUs (AMD EPYC).", "Together these used 86 vCPU-hours."]}}